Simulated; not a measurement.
{"formula": "Ba7RhAu4", "space_group": "Cm", "property": "relaxed structure and formation energy", "method": {"name": "r²SCAN", "program": "our DFT code", "known_error": "On alloys and other crystals with few anions or none in our tests, it missed measured formation enthalpies by 0.05 eV per atom and volumes by 1.5% on average. Its competing phases and elements may have used any of our builds. Put on one zero, their energies agreed within 0.13 meV per atom in nine of ten, but about one magnetic run in fifty ended in another state."}, "notes": ["The values with spin–orbit coupling rest on a further run, with no atom moved. All the others leave it out.", "The hull is built from a list of measured and predicted phases of these elements, in the same method. Most of those were relaxed by a learned potential and then loosely by DFT, which in a few left the potential's cell as it was.", "In our tests the cohesive energies of 22 transition metals missed by 0.4 eV per atom on average, and a compound carries its elements' errors in proportion.", "The states at the Fermi level are averaged over about 0.1 eV.", "A label such as Ba1 counts that element's sites, in the structure's order.", "The formation energy is relative to bcc Ba, fcc Rh and fcc Au.", "Our list of phases has no other structure of this formula, so none was compared."], "structure": {"cell": {"a": 15.367, "b": 4.568, "c": 13.832, "beta": 105.69}, "sites": [["Ba", "2a", 0, 0, 0], ["Ba", "2a", 0.068, 0, 0.5524], ["Ba", "2a", 0.2818, 0, 0.4036], ["Ba", "2a", 0.3794, 0, 0.7225], ["Ba", "2a", 0.5359, 0, 0.2629], ["Ba", "2a", 0.6895, 0, 0.8206], ["Ba", "2a", 0.7537, 0, 0.1298], ["Rh", "2a", 0.1388, 0, 0.1966], ["Au", "2a", 0.0348, 0, 0.7753], ["Au", "2a", 0.3346, 0, 0.9604], ["Au", "2a", 0.7294, 0, 0.5828], ["Au", "2a", 0.9113, 0, 0.3418]], "relaxed_in": "r²SCAN", "before_relaxation": {"source": "a calculated one from the Alexandria database", "space_group": "Cm", "cell": {"a": 15.501, "b": 4.616, "c": 14.006, "beta": 105.46}, "sites": [["Ba", "2a", 0, 0, 0], ["Ba", "2a", 0.066, 0, 0.5542], ["Ba", "2a", 0.2824, 0, 0.4058], ["Ba", "2a", 0.3771, 0, 0.7244], ["Ba", "2a", 0.5372, 0, 0.2666], ["Ba", "2a", 0.6874, 0, 0.8208], ["Ba", "2a", 0.7546, 0, 0.131], ["Rh", "2a", 0.1421, 0, 0.1997], ["Au", "2a", 0.0325, 0, 0.7759], ["Au", "2a", 0.3328, 0, 0.9601], ["Au", "2a", 0.7286, 0, 0.5837], ["Au", "2a", 0.9115, 0, 0.3428]]}}, "values": {"formation_energy_eV_per_atom": -0.574, "energy_above_hull_meV_per_atom": 30, "cohesive_energy_eV_per_atom": 3.36, "band_gap_eV": 0.0, "states_at_fermi_level_per_eV_per_atom": 0.68, "unenhanced_sommerfeld_coefficient_mJ_per_K2_per_mol_of_atoms": 1.6, "density_g_per_cm3": 6.58, "volume_Å3_per_atom": 38.95, "magnetic_order": "none", "formation_energy_with_spin_orbit_eV_per_atom": -0.566, "band_gap_with_spin_orbit_eV": 0.0, "states_at_fermi_level_with_spin_orbit_per_eV_per_atom": 0.66, "dimensions_of_bonding": 3, "is_polar": true, "nearest_neighbours_Å": {"Ba–Rh": 2.97, "Ba–Au": 3.23}, "neighbours": {"Ba1": "1 Rh at 2.97 Å and 3 Au (1 at 3.29 and 2 at 3.35 Å)", "Ba2": "4 Au (1 at 3.24, 1 at 3.26 and 2 at 3.31 Å)", "Ba3": "1 Rh at 3.10 Å and 4 Au (2 at 3.29 and 2 at 3.62 Å)", "Ba4": "5 Au (2 at 3.24, 2 at 3.44 and 1 at 3.54 Å) and 3 Ba (2 at 4.21 and 1 at 4.26 Å)", "Ba5": "2 Rh at 3.06 Å and 2 Au at 3.35 Å", "Ba6": "5 Au (2 at 3.23, 2 at 3.40 and 1 at 3.51 Å) and 5 Ba (1 at 4.12, 2 at 4.21 and 2 at 4.33 Å)", "Ba7": "2 Rh at 3.17 Å, 3 Au (1 at 3.26 and 2 at 3.72 Å) and 4 Ba (1 at 4.12, 1 at 4.23 and 2 at 4.34 Å)", "Rh": "6 Ba at 2.97 to 3.17 Å [octahedron, angles 86 to 97°]", "Au1": "6 Ba at 3.23 to 3.29 Å [octahedron, angles 84 to 97°]", "Au2": "7 Ba at 3.35 to 3.72 Å", "Au3": "7 Ba at 3.31 to 3.62 Å", "Au4": "6 Ba at 3.24 to 3.35 Å [octahedron, angles 83 to 97°]"}, "lowest_mixture_of_other_formulas": [{"formula": "Ba5RhAu2", "space_group": "Pbam", "share_of_atoms": 0.667, "formation_energy_eV_per_atom": -0.512, "structure_is_by_analogy": true}, {"formula": "BaAu", "space_group": "Pnma", "share_of_atoms": 0.333, "formation_energy_eV_per_atom": -0.789, "structure_is_from": "the Materials Project"}], "energy_above_that_mixture_meV_per_atom": 30}, "repeats": [{"of": "relaxation and ground state", "report": ["VASP relaxed Ba₇RhAu₄ again in r²SCAN, from our DFT code's structure but with its own starting spins, with VASP's own PAW files and energies of the elements. Our DFT code's values are in brackets.", "It has space group Cm, with a = 15.385 Å (15.367 Å), b = 4.566 Å (4.568 Å), c = 13.830 Å (13.832 Å), β = 105.77° (105.69°), and no atom shifted by more than 0.006 Å within the cell.", "Formation energy: −0.578 eV per atom (−0.574).", "Volume: 38.95 Å³ per atom (38.95).", "Gap: 0.00 eV (0.00)."], "run_times": {"this_calculation": ["The learned potential PET-OMat, finite-difference Hessian to precondition DFT's relaxation, 2 runs (12 atoms): 14 to 19 s each on 4 vCPUs (Intel Xeon)."]}}], "notes_on_the_results": {"notes": ["DFT reaches this structure both by itself and after a learned potential has taken the relaxation's first steps. No distortion of lower symmetry was looked for, except any that an order of spins or orbitals brings, so the crystal may be unstable against one.", "No lower state came from starting with parallel or opposed spins."]}, "run_times": {"relaxation_and_ground_state": ["The learned potential PET-MAD, first guess at the structure, which DFT may not use (12 atoms): 17 s on 4 vCPUs (Intel Xeon).", "Our DFT code, r²SCAN single point, 3 runs (12 atoms): from 23 s (80 k-points, light settings) to 69 s (25 k-points, spin-polarised) on 4 vCPUs (AMD EPYC), summing to 2.4 min.", "Our DFT code, r²SCAN single point, 11 runs (12 atoms, 80 k-points, spin-polarised, light settings): 20 to 31 s each on 16 vCPUs (AMD EPYC), summing to 4.9 min.", "Our DFT code, r²SCAN relaxation, 3 runs (12 atoms): from 12 s (36 k-points, 4 steps) to 37 s (108 k-points, 6 steps) on 16 vCPUs (AMD EPYC), summing to 78 s.", "Our DFT code, r²SCAN single point with band energies (12 atoms, 120 k-points, bands at 168 k-points): 41 s on 16 vCPUs (AMD EPYC).", "Our DFT code, r²SCAN single point with density of states (12 atoms, 60 k-points, 480-point k-mesh for the density of states): 25 s on 16 vCPUs (AMD EPYC).", "Our DFT code, r²SCAN+SOC single point with density of states (12 atoms, 60 k-points, 480-point k-mesh for the density of states): 2.2 min on 16 vCPUs (AMD EPYC).", "Together these used 2.7 vCPU-hours."]}}